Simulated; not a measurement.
{"formula": "Sb2O2(SO4)", "space_group": "P2_12_12", "property": "Seebeck coefficient against doping and temperature", "of": {"carriers": "electrons"}, "method": {"name": "Boltzmann equation at a constant relaxation time, on HSE06's bands with spin–orbit coupling, as our own script fitted them to its levels and r²SCAN's", "program": "The DFT code and BoltzTraP2 26.3.1", "known_error": "In our only tests with gaps over 1 eV in r²SCAN, on three oxides and TiCoSb, whose gaps reach 2.2 eV, it fell short of all 14 measured coefficients, typically by a third. Our checks add no k-points between the lines that a note describes, so a value can occasionally be off by several times what they show, above all where many bands cross near an edge, as in a supercell."}, "notes": ["Each mass is that of one parabolic band with as many electrons and the same conductivity or Seebeck coefficient.", "The values without an axis are for grains of all orientations side by side.", "While one sign of carrier conducts, the coefficient depends on how the relaxation time changes with energy, and not on its length. The second set of values has scattering in proportion to the density of states, which in doped crystals missed measurements by more, nearly always falling short, and sometimes had the wrong sign.", "Doping only moves the Fermi level in the static crystal's bands, which is crude at 10²¹ per cm³. Phonon drag and polarons are left out, and whether the crystal can be so doped or so heated isn't calculated.", "The remaining notes are on the crystal's structure and ground state.", "The gap in r²SCAN+rVV10 is typically 20 to 30% too narrow, by our tests.", "With spin–orbit coupling a gap in r²SCAN+rVV10 is usually too narrow, so it needn't be nearer the real one than the gap without."], "caution": "Some of these results are doubtful; see the notes after them.", "structure": {"cell": {"a": 4.993, "b": 10.84, "c": 4.956}, "sites": [["Sb", "4c", 0.1338, 0.3143, 0.2059], ["S", "2a", 0, 0, 0.191], ["O", "4c", 0.0073, 0.7497, 0.8648], ["O", "4c", 0.0433, 0.1089, 0.3636], ["O", "4c", 0.239, 0.9824, 0.0154]], "relaxed_in": "r²SCAN+rVV10", "starting_structure": "a guess, made by putting other elements into another crystal's structure, and relaxing or resizing it with learned potentials"}, "values": {"net_doping_per_cm3": [1e+18, 1e+19, 1e+20, 1e+21], "seebeck_coefficient_microvolt_per_K": {"300 K": [-582, -386, -203, -87], "600 K": [-705, -508, -314, -147], "900 K": [-766, -568, -372, -186]}, "seebeck_coefficient_with_scattering_by_density_of_states_microvolt_per_K": {"300 K": [-511, -314, -128, -25], "600 K": [-614, -416, -222, -70], "900 K": [-682, -484, -288, -116]}, "seebeck_coefficient_by_axis_microvolt_per_K": {"a": {"300 K": [-582, -385, -203, -74], "600 K": [-697, -499, -305, -137], "900 K": [-762, -564, -368, -185]}, "b": {"300 K": [-593, -396, -215, -99], "600 K": [-720, -522, -328, -156], "900 K": [-774, -576, -379, -189]}, "c": {"300 K": [-562, -365, -178, -56], "600 K": [-670, -472, -279, -121], "900 K": [-744, -545, -350, -176]}}, "conductivity_over_relaxation_time_1e18_per_ohm_m_s": {"300 K": [0.025, 0.25, 2.3, 17], "600 K": [0.019, 0.19, 1.8, 15], "900 K": [0.015, 0.15, 1.5, 13]}, "conductivity_over_relaxation_time_by_axis_1e18_per_ohm_m_s": {"a": {"300 K": [0.012, 0.12, 1.2, 8.4], "600 K": [0.009, 0.09, 0.87, 6.9], "900 K": [0.0069, 0.069, 0.68, 5.9]}, "b": {"300 K": [0.041, 0.41, 4.0, 35], "600 K": [0.035, 0.35, 3.4, 31], "900 K": [0.029, 0.29, 2.9, 27]}, "c": {"300 K": [0.021, 0.21, 1.9, 9.3], "600 K": [0.012, 0.12, 1.2, 7.8], "900 K": [0.0085, 0.085, 0.82, 6.6]}}, "fermi_level_above_the_conduction_band_bottom_eV": {"300 K": [-0.11, -0.05, 0.02, 0.13], "600 K": [-0.29, -0.17, -0.05, 0.11], "900 K": [-0.5, -0.32, -0.14, 0.06]}, "conductivity_mass_in_electron_masses": {"300 K": [1.1, 1.1, 1.2, 1.6], "600 K": [1.5, 1.5, 1.5, 1.8], "900 K": [1.9, 1.9, 1.9, 2.2]}, "seebeck_mass_in_electron_masses": {"300 K": [2.0, 2.0, 2.1, 3.1], "600 K": [2.6, 2.6, 2.6, 3.0], "900 K": [2.8, 2.8, 2.8, 2.8]}, "highest_power_factor_over_relaxation_time_1e10_W_per_m_K2_s": {"300 K": 13, "600 K": 33, "900 K": 45}, "doping_at_that_power_factor_per_cm3": {"300 K": 8e+20, "600 K": 1e+21, "900 K": 1e+21}, "seebeck_coefficient_at_that_power_factor_microvolt_per_K": {"300 K": -98, "600 K": -149, "900 K": -186}, "with_a_coefficient_of_at_least_100_microvolt_per_K": {"highest_power_factor_over_relaxation_time_1e10_W_per_m_K2_s": {"300 K": 13}, "doping_at_that_power_factor_per_cm3": {"300 K": 7e+20}, "seebeck_coefficient_at_that_power_factor_microvolt_per_K": {"300 K": -101}}, "gap_of_these_bands_eV": 5.1}, "ground_state": {"method": "r²SCAN+rVV10", "program": "dft", "energy_above_hull_meV_per_atom": 0, "magnetic_order": "none"}, "notes_on_the_results": {"notes": ["The bands are r²SCAN's, corrected by a fit to HSE06's own levels at 38 k-points. Near the edges the fit misses a point that is left out of it by about 3 meV, on average.", "The bands have a gap of 5.10 eV, against a gap of 4.37 eV in r²SCAN with spin–orbit coupling.", "Within 0.3 eV of their bottom, the conduction bands have minima at a point near k = (0.29, 0, 0.26) (4 valleys, in one spin–orbit branch), at a point near k = (0.38, 0, 0.5) (2 valleys, in one spin–orbit branch, 0.08 eV higher), at a point near k = (0.33, 0, 0.33) (4 valleys, in one spin–orbit branch, 0.12 eV higher), at Γ (one valley, in one spin–orbit branch, 0.13 eV higher) and further off at other points. Here k is in the reciprocal axes of the conventional cell. Valleys with a barrier of under 15 meV between them count as one. Where the coupling parts the spins, a valley that is named for a point may lie beside it. Where two bands cross, the interpolation can make the crossing look like a valley.", "The sums count the calculated bands' states within 1.2 eV of the band edges, with BoltzTraP2's limit on the Fermi function's argument (fd._FD_XMAX) set to 60. For the second set, our script finds the mean squared velocity at each energy in bins of 0.005 meV, on up to eight randomly shifted k-meshes.", "BoltzTraP2 interpolated the bands from 489 k-points that symmetry leaves distinct, and misses further points near the edges by about 3 meV. The crystal's lattice planes lie up to 10.8 Å apart, so each k-point near a band edge was put on a line of 12 across the zone, at right angles to those planes. As a check, the sums were repeated with lines of half as many, and with a Fourier series that is smoother from one line to the next, each time with other random shifts. That changes the given tables of Seebeck coefficients and conductivities by 2% or less, with a coefficient's size taken as at least 86 μV/K and at most 500.", "The highest power factor is sought among the dopings of 10¹⁷ to 10²¹ per cm³ that give the coefficient the carriers' own sign, and leave the Fermi level within 0.5 eV of the gap. At 900 K it is still rising at one of those limits. At 300 K its coefficient is under 100 μV/K in size, so the carriers' own conduction of heat would leave a poor thermoelectric."]}, "run_times": {"this_property": ["r²SCAN single point, 2 runs (18 atoms): 14 s (48 k-points) and 20 s (168 k-points) on 4 vCPUs (AMD EPYC).", "r²SCAN single point with band energies, 2 runs (18 atoms, 48 k-points): 9 s (bands at 47 k-points) and 21 s (bands at 77 k-points) on 16 vCPUs (AMD EPYC).", "r²SCAN single point with band energies (18 atoms, 48 k-points, bands at 21 k-points): 17 s on 4 vCPUs (AMD EPYC).", "r²SCAN+SOC single point with band energies, 6 runs (18 atoms, 48 k-points): from 14 s (bands at 8 k-points) to 74 s (bands at 101 k-points) on 16 vCPUs, summing to 3.6 min.", "Gaussian-process model of a hybrid's correction to the bands, 3 runs: 2 to 3 s each on 4 vCPUs (Intel Xeon), summing to 7 s.", "HSE06+SOC single point with band energies, 2 runs (18 atoms, 18 k-points, light settings): 2.5 min (bands at 12 k-points) and 3.4 min (bands at 18 k-points) on 16 vCPUs (AMD EPYC).", "r²SCAN+SOC single point with band energies, 3 runs (18 atoms, 48 k-points): from 1.9 min to 3.1 min (both of those: bands at 96 k-points) on 16 vCPUs (Intel Xeon), summing to 7.6 min.", "BoltzTraP2, band interpolation and Boltzmann transport, 3 runs (18 atoms, 20 bands): from 30 s to 32 s (both of those: 489 irreducible k-points) on 4 vCPUs (AMD EPYC), summing to 93 s.", "BoltzTraP2, band interpolation and search for valleys (18 atoms, 20 bands, 206 irreducible k-points): 5 s on 4 vCPUs (AMD EPYC).", "Together these used 4.9 vCPU-hours."]}}